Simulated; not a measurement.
{"formula": "PrPt", "space_group": "Pnma", "property": "relaxed structure and ground state", "method": {"name": "B3LYP", "program": "our DFT code", "in_general": "The crystal is relaxed with density functional theory in our DFT code, a plane-wave PAW code, using B3LYP, a hybrid functional that was fitted to molecules, with a fifth of exact exchange, with spin. DFT starts from a learned potential's guess (PET-MAD or PET-OMat) where that lies near the starting structure, and from the starting structure too where the guess goes far. A few collinear magnetic orders are tried wherever a moment survives, and the relaxation keeps the starting symmetry unless such an order lowers it. All this is at 0 K, for perfectly ordered crystals, without zero-point energy, spin–orbit coupling, a Hubbard U or long-range dispersion forces. Here r²SCAN relaxes each crystal first and searches its magnetic orders. B3LYP then relaxes it again on a coarser k-mesh, and its energy is corrected to the usual mesh by the change that r²SCAN shows between the two. In HSE06, where we tested it, that leaves an error of about 2 meV per atom in an insulator, and up to 20 in a metal. Where both functionals give a crystal no moments and a gap of over 0.15 eV, and r²SCAN shows that the coarser mesh displaces its structure, that is corrected in the same way.", "caveats": ["Holding 4f in the core can leave false steps in formation energy against La and Lu, which keep it in the valence. We haven't measured them in B3LYP. A frozen 4f shell overstates the lanthanides' contraction. In our r²SCAN tests against measured cells, insulators' volumes were typically 2% too large with Pr or Nd and 1 to 2% too small with Dy to Tm, against 0.5% too large with Y, La or Lu.", "Our PAW files hold the 4f electrons of Pr in the core, as those of a trivalent ion, so its 4f moments and levels are left out unless a method treats that shell by name."]}, "notes": ["Pr is calculated as trivalent, with its 4f electrons held in the core, so their moment and levels are left out. Its PAW file is pslibrary's, regenerated by Quantum ESPRESSO 7.5's atomic code with an added f projector that was set by agreement with VASP.", "Holding 4f in the core can leave false steps in formation energy against La and Lu, which keep it in the valence. We haven't measured them in B3LYP. A frozen 4f shell overstates the lanthanides' contraction. In our r²SCAN tests against measured cells, insulators' volumes were typically 2% too large with Pr or Nd and 1 to 2% too small with Dy to Tm, against 0.5% too large with Y, La or Lu.", "B3LYP began from r²SCAN's result, and ran on a coarser k-mesh. Its energy is corrected to the usual mesh by the change that r²SCAN shows between the two, which in a metal leaves it uncertain by 5 to 20 meV per atom."], "values": {"volume_Å3_per_atom": 25.82, "density_g_per_cm3": 10.8, "formation_energy_eV_per_atom": -1.419, "band_gap_eV": 0.0, "magnetic_order_without_4f_moments": "none"}, "structure": {"cell": {"a": 7.494, "b": 4.752, "c": 5.8}, "sites": [["Pr", "4c", 0.1835, 0.25, 0.1407], ["Pt", "4c", 0.0449, 0.25, 0.6563]], "relaxed_in": "B3LYP", "starting_structure": "a calculated one from the Materials Project", "before_relaxation": {"space_group": "Pnma", "cell": {"a": 7.418, "b": 4.619, "c": 5.744}, "sites": [["Pr", "4c", 0.1831, 0.25, 0.1381], ["Pt", "4c", 0.0444, 0.25, 0.6525]]}}, "notes_on_the_results": {"notes": ["Relaxed PrPt: space group Pnma, 8 atoms in the primitive cell, 25.82 Å³ per atom, 10.80 g/cm³", "Neighbours: Pr has 7 Pt at 3.00 to 3.21 Å and 8 Pr (4 at 3.88, 2 at 3.96 and 2 at 3.98 Å). Pt has 7 Pr at 3.00 to 3.21 Å and 2 Pt at 3.06 Å.", "Formation energy: −1.419 eV per atom, from double hcp Pr (space group P6_3/mmc) and fcc Pt (space group Fm-3m, ferromagnetic in the lowest state that our search found in B3LYP, unlike the real metal).", "Magnetism: no moments. Pr's 4f moment is left out, since its 4f electrons are held in the core. No lower state with moments came from a search in r²SCAN, or from a start with high spins in B3LYP.", "r²SCAN had relaxed the crystal to 24.63 Å³ per atom.", "Band gap (B3LYP): none, so it is a metal."]}, "run_times": {"this_calculation": ["Our DFT code, r²SCAN single point, 7 runs (8 atoms): from 5 s (90 k-points) to 28 s (480 k-points) on 4 vCPUs (AMD EPYC), summing to 1.9 min.", "Our DFT code, r²SCAN relaxation, 2 runs (8 atoms, 5 steps): 8 s (200 k-points) and 14 s (480 k-points) on 16 vCPUs (AMD EPYC).", "Our DFT code, B3LYP single point, 3 runs (8 atoms, 90 k-points): from 95 s to 5.0 min (spin-polarised) on 16 vCPUs (AMD EPYC), summing to 10 min.", "Our DFT code, B3LYP relaxation (8 atoms, 90 k-points, 7 steps): 10 min on 16 vCPUs (AMD EPYC).", "Together these used 5.7 vCPU-hours."]}}